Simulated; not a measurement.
{"formula": "Ba2Ho(BO3)2Cl", "space_group": "P2_1/m", "property": "point defect", "of": {"defect": "B vacancy", "site": ["B", "2e", 0.7898, 0.25, 0.9278]}, "method": {"name": "r²SCAN supercell at one k-point, searched from several starting structures in PBEsol, corrected for its size, and set against HSE06's band edges", "program": "VASP 6.6.1, with our DFT code for the band edges and the permittivity, and pydefect 0.10.1 for the correction"}, "notes": ["Only the nearest neighbours are listed, so longer bonds may be left out.", "The remaining notes are on the crystal's structure and ground state.", "Ho is calculated as trivalent, with its 4f electrons held in the core, so their moment and levels are left out. Its PAW file is pslibrary's, regenerated with an added f projector that was set by agreement with VASP.", "The gap in r²SCAN is usually too narrow, but the 4f levels that are left out, above all Pr's and Tb's, can really lie inside a wide gap, and make the real one narrower still."], "caution": "Some of these results are doubtful; see the notes after them.", "values": {"stable_charges": null, "transition_levels": null, "formation_energy_with_fermi_level_at_valence_band_top_eV": null, "formation_energy_with_fermi_level_in_mid_gap_eV": null}, "structure": {"cell": {"a": 6.412, "b": 5.297, "c": 11.283, "beta": 96.17}, "sites": [["Ba", "2e", 0.0915, 0.25, 0.205], ["Ba", "2e", 0.3433, 0.25, 0.5757], ["Ho", "2e", 0.3484, 0.25, 0.9138], ["B", "2e", 0.6232, 0.25, 0.2733], ["B", "2e", 0.7898, 0.25, 0.9278], ["O", "2e", 0.4761, 0.25, 0.3531], ["O", "2e", 0.9938, 0.25, 0.9075], ["O", "4f", 0.2921, 0.5272, 0.764], ["O", "4f", 0.3255, 0.5303, 0.0649], ["Cl", "2e", 0.8513, 0.25, 0.5869]], "relaxed_in": "r²SCAN", "starting_structure": "a measured one from the Crystallography Open Database"}, "ground_state": {"method": "r²SCAN", "program": "our DFT code", "energy_above_hull_meV_per_atom": 0, "magnetic_order_without_4f_moments": "none"}, "notes_on_the_results": {"notes": ["Charges from +3 to −3 were calculated, in a supercell of 96 atoms whose images lie 12.4 Å apart. There, at one mean-value k-point, away from Γ, VASP relaxed 32 defect structures with PBEsol, and then, with r²SCAN, the best at each charge that the defect held. A relaxation stops, often at its first step in the second functional, once it is predicted to gain under 4 meV more in the first or 8 meV in the second, and that gain is counted. One that runs out of steps may have up to 50 meV left. The size correction (after Kumagai and Oba) uses a static permittivity of 9.4 to 12.7 by axis. Of two sites it is on the one that is lowest at a charge of −3, by 0.96 eV in PBEsol. Its other charges were started only there, and on another site its levels may differ.", "The band edges are HSE06's, by our DFT code, 5.8 eV apart. Aligned by the mean electrostatic potential, HSE06's valence-band top lies 0.81 eV below r²SCAN's, and its conduction-band bottom 0.29 eV above r²SCAN's, whose gap is 4.72 eV with the supercell's settings. The 4f electrons of Ho are held in the core, so any band edge, level or trapping that they would bring is left out. Unless it is said below, a deep level stays put while those edges move, so its depth changes by that edge's shift.", "The defect's levels aren't settled, since at a charge of +2, +1, 0, −1 and −2 a run didn't finish or didn't settle.", "The study goes on without counting those runs of the defect, so none of the numbers below is settled. That leaves no calculated state at a charge of +2 and 0, though one there may be stable. It may lie far lower, so any formation energy below may be far too high, and any charge beyond those that were calculated is a guess. As the Fermi level rises through the gap, the defect's charge goes from +1 to −1, then −2, then −3. (+1/−1) isn't settled: at a charge of 0, a state that holds its hole may be missing. Whatever that state's energy, the charges +1 and −1 cross 2.26 eV above the valence-band top and 3.56 eV below the conduction-band bottom, so the acceptor level is at least that deep. The charge of +1 may not be stable at all, since the state at a charge of 0 may lie lower. (−1/−2) isn't settled: it comes out 2.59 eV above the valence-band top and 3.22 eV below the conduction-band bottom, but would move towards the trapped hole's level by as much as that one is too deep. The crossing (−1/−3) doesn't depend on that, and lies 2.73 eV above the valence-band top. (−2/−3) lies 2.86 eV above the valence-band top and 2.95 eV below the conduction-band bottom: its hole traps itself on a single O (one with 3 Ba and 1 Ho neighbours). That comes from the closed shell's own orbital, counted from the band edge, which avoids the self-interaction that spreads such a carrier. This level moves with that edge, so HSE06's shift is no part of its depth.", "At a charge of −3, one Ba atom nearby moves 1.4 Å towards the site, and then has 9 O at 2.53 to 2.88 Å. At a charge of −1, its 3 nearest O (at first 1.35 to 1.39 Å away) move by up to 0.5 Å outwards and 0.3 Å inwards, and two O have formed a bond of 1.49 Å. At a charge of +1, one O atom nearby moves 1.3 Å, into the empty site, and then has 2 O at 1.45 Å. At a charge of −2 the defect has the trapped hole. 72% of its orbital is on one O, with 9% on one Ho nearby. The O's bond to Ho, of 2.08 Å, lengthens by 0.20 Å, and its 3 bonds to Ba, of 2.53 to 2.56 Å, lengthen by between 0.12 and 0.18 Å.", "Formation energy, not settled: 2.52 eV with the Fermi level in mid-gap (1.27 eV at the valence-band top and −6.21 eV at the conduction-band bottom), under the conditions of growth that favour the defect most, with a chemical potential, counted from the element at 0 K, of −5.70 eV for B, in equilibrium with O₂ gas at 1000 K and 1 bar, solid Ho₂O₃ from the Materials Project and solid Ba₂(BO₃)Cl (structure by analogy). Under the conditions that favour it least, it costs 5.52 eV more. Where the energy is below zero, the defect would form until it had moved the Fermi level.", "At a charge of −2 the defect can capture an electron from the conduction-band bottom, which frees 2.95 eV. Its luminescence isn't settled, since its levels aren't, so these numbers are only for information. The atoms then move, by 4.4 amu^½ Å in mass-weighted distance, and give 1.34 eV to phonons, so the emission peaks at 1.62 eV. Of that relaxation, 0.37 eV is the correction for the cell's size, mostly for the ions' polarisation beyond it. The motion and its forces are only those within the cell. By the forces that set off that motion, the phonons' mean energy is 48 meV, and so the Huang–Rhys factor is 28. That makes the band 0.59 eV wide at half its height in the cold, and 0.70 eV at 300 K. The two states' parabolas cross 0.49 eV up, which is the classical barrier to capture without light. Any error in HSE06's gap passes into these energies.", "At a charge of +3, +2, +1, 0, −1 and −2 at least one starting structure didn't settle, or rearranged the whole cell, and is left out. At a charge of −1 or above, the vacancy's holes can bond the anions around it in many ways. So further starting structures brought those anions together, or moved one towards the empty site. The most promising new structures, if any, were also relaxed in r²SCAN, and count where it finds them clearly lower. A still lower one isn't ruled out.", "These further numbers aren't settled. With a calculated band mass of 2.6 free-electron masses, a hydrogen-like model would bind the hole at a charge of 0 by roughly 0.29 eV, though it doesn't hold for so tight an orbit."], "on_the_method": {"known_error": "This sort of defect wasn't checked systematically, but donors' levels deeper than 0.1 eV were 0.4 eV from measured ones on average, and anion vacancies' 0.6 eV; formation energies were 0.5 eV off for Schottky and Frenkel pairs, nearly all in halides, and a like calculation of neutral oxygen vacancies was 0.8 eV off."}}, "run_times": {"this_property": ["Our DFT code, r²SCAN single point (24 atoms, 24 k-points): 29 s on 4 vCPUs (Intel Xeon).", "Our DFT code, HSE06 single point with band energies (24 atoms, 18 k-points, bands at 1 k-point): 70 s on 16 vCPUs (AMD EPYC).", "Our DFT code, r²SCAN single point with band energies (24 atoms, 64 k-points, bands at 4 k-points): 10 s on 16 vCPUs (AMD EPYC).", "Our DFT code, r²SCAN DFPT Γ-point phonons, permittivity and Born charges with their ground state (24 atoms, 24 k-points): 9.2 min on 16 vCPUs (AMD EPYC).", "pydefect, finite-size charge corrections, 27 runs: 2 to 9 s each on 4 vCPUs, summing to 84 s.", "Its runs, timed or not, include those on the perfect crystal, and any on an element, but not those behind its hull of competing phases."]}}